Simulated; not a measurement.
{"material": "amorphous Sn₄₅Ga₂₈Si₂₀Hf₇ oxide", "family": "amorphous oxide semiconductors", "design": {"base": "Sn", "second": "Si", "second_percent": 20, "third": "Hf", "third_percent": 7, "fourth": "Ga", "fourth_percent": 28}, "nominal_atomic_percent": {"Ga": 9.79, "Hf": 2.45, "O": 65.03, "Si": 6.99, "Sn": 15.73}, "method": "One cell of this glass, which learned potentials quenched from the melt and DFT then relaxed. One cell's values scatter about the glass's. Springs kept the hot anions from pairing. So fast a quench leaves more disorder than a real glass has, and the composition may really crystallise or unmix. VASP then calculated the cells in r²SCAN+rVV10 at one k-point, without spin. A cell counts as relaxed if no force is over 0.15 eV/Å. A learned potential proposes how the ions follow a strain or a field, and directions in which it slides are pinned. That can leave one cell's modulus a fifth too high. The moduli are Voigt's averages, an upper bound. Neighbours are counted within 1.32 times the cation's usual distance to its three nearest anions, and their means are over the cations. The mean bond length averages each kind of bond's median. The formation energy is from the elements' crystals and molecules, whose runs had their own cutoff and k-meshes, with no correction. The electrons' responses are plain r²SCAN's. The spectrum is of independent electrons on a finer mesh, with the empty bands raised by HSE06's shift. Tauc's line is fitted where α is 30,000 to 200,000 per cm, and no gap is given where it ends well below the cells' lowest transitions. The index is at 633 nm, from ε∞ in a finite field, with that spectrum's dispersion.", "check_against_measurements": {"summary": "Against measurements on dense films and bulk glasses of oxides and oxynitrides, this method's mean error, and its root-mean-square error in a change, were: density 1% low and 5% (45 cases); Young's modulus 18% low and 21% (29 cases); index 1% high and 3% (34 cases); dielectric constant κ 3% low and 37% (76 cases); Tauc gap 13% low and 23% (31 cases, and 1 with no value). Over amorphous materials of all sorts, they were 1% high and 2% for 50 bond lengths, and 1% high and 13% for 53 coordination numbers. No formation energy or thermal conductivity was compared.", "properties": {"density": {"bar": "met", "least_change_taken_as_resolved": "12%"}, "Young's modulus": {"bar": "missed, with an error in a change of 21% (23% among films), against a bar of 11% and 64% for predicting no change", "least_change_taken_as_resolved": "26%"}, "refractive index": {"bar": "missed, with an error in a change of 4.1% among films, against a bar of 3.5% and 19% for predicting no change", "least_change_taken_as_resolved": "7%"}, "dielectric constant κ": {"bar": "missed, with an error in a change of 37% (45% among films), against a bar of 15% and 90% for predicting no change", "least_change_taken_as_resolved": "57%"}, "mean bond length": {"bar": "missed, with an error in a change of 2.7% among films, against a bar of 2% and 22% for predicting no change", "least_change_taken_as_resolved": "4%"}, "mean coordination number": {"bar": "missed, with an error in a change of 13% (15% among films), against a bar of 10% and 69% for predicting no change", "least_change_taken_as_resolved": "17%"}}}, "atoms_in_the_cell": {"Ga": 10, "Hf": 2, "O": 65, "Si": 7, "Sn": 16}, "density_g_per_cm3": 5.477, "youngs_modulus_gpa": 107.029, "mean_coordination": 5.0, "mean_bond_length_angstrom": 1.942, "formation_energy_ev_per_atom": -2.152, "static_dielectric_constant": 12.712, "refractive_index": 1.9, "bulk_modulus_gpa": 90.871, "shear_modulus_gpa": 41.048, "electronic_dielectric_constant": 3.487, "hse06_gap_between_levels_at_gamma_ev": 3.145, "failures": [], "structure_from_the_learned_potential": {"cubic_cell_side_angstrom": 10.862, "positions_angstrom": {"Ga": [[4.242, 2.152, 1.779], [8.866, 10.021, 9.307], [6.947, 8.276, 5.083], [3.821, 5.286, 0.85], [6.492, 6.324, 2.723], [9.737, 1.776, 9.145], [1.497, 3.034, 0.359], [6.566, 8.303, 0.078], [4.366, 1.89, 7.669], [6.009, 3.634, 10.002]], "Hf": [[0.819, 6.98, 3.441], [9.973, 7.96, 6.768]], "O": [[8.43, 7.069, 5.365], [1.508, 4.715, 10.441], [8.981, 6.051, 7.752], [10.54, 10.765, 9.392], [3.703, 9.35, 6.914], [9.765, 5.317, 0.094], [8.365, 1.599, 10.635], [10.068, 5.891, 3.809], [5.805, 8.268, 1.718], [7.382, 5.026, 3.869], [5.336, 10.735, 9.744], [0.952, 6.037, 1.707], [0.417, 1.799, 7.865], [3.58, 7.012, 0.551], [0.174, 4.653, 7.399], [4.846, 0.193, 1.463], [0.674, 2.83, 2.031], [5.74, 7.244, 4.198], [5.606, 2.555, 3.205], [7.638, 6.891, 10.232], [2.784, 1.696, 0.508], [0.714, 8.702, 7.783], [1.553, 10.616, 6.114], [1.705, 10.807, 3.163], [2.455, 9.685, 9.353], [3.016, 1.075, 8.592], [6.364, 2.763, 5.469], [8.411, 0.647, 8.219], [4.287, 4.241, 4.923], [1.298, 2.602, 5.116], [7.365, 4.388, 0.031], [10.687, 2.508, 10.562], [4.522, 4.761, 10.017], [4.886, 5.522, 2.416], [3.36, 2.089, 3.543], [7.683, 9.795, 10.771], [0.153, 8.716, 2.806], [8.765, 3.216, 7.963], [10.588, 0.133, 1.386], [5.529, 2.338, 0.362], [5.898, 2.761, 8.35], [4.312, 10.165, 4.124], [7.58, 9.744, 4.287], [3.219, 3.695, 7.678], [3.615, 6.46, 6.24], [6.041, 5.531, 7.789], [3.972, 1.805, 5.816], [9.477, 9.678, 6.058], [2.978, 7.688, 3.456], [8.314, 1.226, 5.333], [2.045, 5.333, 4.086], [8.972, 4.414, 5.707], [7.761, 1.075, 2.264], [2.826, 6.958, 8.59], [7.978, 6.472, 1.734], [9.152, 3.212, 2.829], [6.513, 8.414, 6.855], [0.507, 7.228, 10.296], [8.75, 8.463, 8.374], [2.865, 9.446, 0.907], [0.789, 7.427, 5.591], [5.698, 8.129, 9.268], [5.747, 0.516, 7.101], [10.016, 0.089, 3.854], [3.107, 3.81, 1.674]], "Si": [[9.421, 4.55, 7.257], [0.445, 5.794, 0.205], [8.72, 5.595, 4.591], [8.225, 5.689, 0.354], [4.802, 2.757, 4.676], [8.84, 10.574, 4.864], [0.209, 10.329, 2.773]], "Sn": [[2.783, 0.409, 4.742], [5.316, 9.653, 7.962], [3.978, 6.078, 4.248], [1.423, 3.224, 6.954], [7.312, 1.841, 7.078], [2.295, 7.974, 10.356], [3.511, 0.113, 10.525], [7.566, 2.576, 3.734], [7.22, 7.042, 8.247], [6.722, 0.672, 0.572], [1.233, 10.76, 8.067], [4.112, 9.126, 2.462], [9.648, 1.886, 1.404], [2.342, 7.939, 6.802], [1.844, 3.51, 3.41], [4.095, 5.483, 8.093]]}}, "structure_relaxed_by_dft": {"cubic_cell_side_angstrom": 10.83, "positions_angstrom": {"Ga": [[4.227, 2.141, 1.782], [8.846, 9.988, 9.308], [6.93, 8.274, 5.058], [3.79, 5.282, 0.842], [6.456, 6.333, 2.702], [9.706, 1.774, 9.113], [1.503, 3.037, 0.363], [6.542, 8.253, 0.095], [4.36, 1.884, 7.654], [6.002, 3.622, 9.983]], "Hf": [[0.815, 6.959, 3.428], [9.922, 7.932, 6.744]], "O": [[8.415, 7.051, 5.331], [1.525, 4.715, 10.379], [8.95, 6.032, 7.719], [10.524, 10.738, 9.381], [3.715, 9.322, 6.862], [9.748, 5.288, 0.103], [8.333, 1.592, 10.605], [10.044, 5.852, 3.78], [5.782, 8.217, 1.742], [7.34, 5.007, 3.85], [5.321, 10.706, 9.711], [0.996, 5.997, 1.698], [0.406, 1.785, 7.819], [3.611, 7.019, 0.52], [0.183, 4.651, 7.366], [4.835, 0.17, 1.468], [0.663, 2.809, 2.042], [5.71, 7.224, 4.206], [5.58, 2.56, 3.196], [7.613, 6.845, 10.202], [2.766, 1.673, 0.521], [0.699, 8.672, 7.764], [1.555, 10.534, 6.09], [1.728, 10.729, 3.137], [2.479, 9.645, 9.291], [2.989, 1.087, 8.574], [6.339, 2.768, 5.462], [8.386, 0.63, 8.191], [4.244, 4.224, 4.922], [1.281, 2.579, 5.104], [7.339, 4.366, 0.094], [10.662, 2.522, 10.52], [4.509, 4.747, 9.986], [4.852, 5.502, 2.415], [3.338, 2.073, 3.534], [7.65, 9.753, 10.761], [0.133, 8.679, 2.767], [8.741, 3.208, 7.946], [10.549, 0.131, 1.361], [5.514, 2.319, 0.372], [5.896, 2.754, 8.332], [4.314, 10.127, 4.128], [7.57, 9.735, 4.244], [3.221, 3.688, 7.649], [3.604, 6.446, 6.228], [6.027, 5.507, 7.766], [3.959, 1.785, 5.802], [9.436, 9.661, 6.043], [2.953, 7.668, 3.452], [8.312, 1.251, 5.31], [2.031, 5.324, 4.099], [8.947, 4.391, 5.678], [7.74, 1.071, 2.284], [2.799, 6.944, 8.558], [7.973, 6.486, 1.745], [9.096, 3.247, 2.781], [6.512, 8.399, 6.838], [0.485, 7.229, 10.284], [8.729, 8.436, 8.357], [2.826, 9.424, 0.901], [0.776, 7.407, 5.564], [5.67, 8.093, 9.245], [5.741, 0.513, 7.079], [10.023, 0.103, 3.844], [3.075, 3.8, 1.667]], "Si": [[9.396, 4.535, 7.229], [0.455, 5.777, 0.199], [8.689, 5.57, 4.558], [8.214, 5.668, 0.378], [4.78, 2.748, 4.672], [8.828, 10.564, 4.839], [0.216, 10.291, 2.742]], "Sn": [[2.776, 0.397, 4.728], [5.305, 9.62, 7.94], [3.967, 6.063, 4.248], [1.426, 3.215, 6.935], [7.298, 1.836, 7.057], [2.283, 7.953, 10.318], [3.499, 0.111, 10.486], [7.538, 2.593, 3.723], [7.198, 7.018, 8.222], [6.709, 0.66, 0.594], [1.22, 10.722, 8.04], [4.08, 9.112, 2.458], [9.627, 1.892, 1.397], [2.331, 7.935, 6.769], [1.837, 3.506, 3.411], [4.081, 5.477, 8.074]]}}, "run_times": ["melt and quench on the learned potential PET-MAD-S 1.6 (with VASP's single points, to correct its pressure), 6 runs (100 to 103 atoms): 2,214 to 4,654 s each on 16 vCPUs (AMD EPYC, Intel Xeon).", "r²SCAN+rVV10 relaxation in VASP, 6 runs (100 to 103 atoms): 617 to 1,129 s each on 16 vCPUs (AMD EPYC, Intel Xeon).", "r²SCAN response to a field in VASP, 4 runs (100 to 103 atoms): 1,318 to 2,853 s each on 16 vCPUs (AMD EPYC, Intel Xeon).", "r²SCAN+rVV10 force constants in VASP, 4 runs (100 to 103 atoms): 1,330 to 2,381 s each on 16 vCPUs (AMD EPYC, Intel Xeon).", "r²SCAN+rVV10 elastic constants in VASP, 6 runs (100 to 103 atoms): 1,872 to 4,043 s each on 16 vCPUs (AMD EPYC).", "HSE06 levels in VASP, 4 runs (100 to 103 atoms): 266 to 354 s each on 16 vCPUs (AMD EPYC).", "r²SCAN optical spectrum in VASP, 4 runs (100 to 103 atoms): 1,853 to 2,869 s each on 16 vCPUs (AMD EPYC).", "r²SCAN response to a field in VASP (again, by damped steps, as the Born charges had missed their sum rule) (103 atoms): 8,280 s on 16 vCPUs (AMD EPYC)."]}